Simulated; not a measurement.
{"formula": "Ca2LaMoO6", "space_group": "P2_1/c", "property": "orbital make-up of the electronic states", "method": {"name": "r²SCAN+U (U = 2.7 eV on Mo), with Löwdin's projections of the states", "program": "our DFT code", "known_error": "In our tests on eleven compounds of Cr to Ni, VASP's U, which acts on other orbitals than our DFT code's, gave the d states 1 to 9 points more of the valence edge, in one made the lowest empty state another band's, and moved the d states' centre up by up to 0.4 eV and the anion's p down by up to 0.6 in the five where those were compared, while another choice of orbitals often changes a share by 10 to 60% of itself."}, "notes": ["Our DFT code projects the states on free atoms' orbitals, made orthogonal by Löwdin's method, and our own script averages over energy, so counts and shares are approximate.", "A shell's centre is the mean energy of the middle 80% of its filled states, over all its element's atoms, and its marks are the means around their 10% and 90% points. Its count includes its share of the bonds, so a formally empty shell has one too.", "What a shell has below the lowest energy that is counted, as in the 2s bands of N, O and F, is left out, so its count can be short.", "Energies are from the valence-band top, and states are counted down to −12 eV. A shell may have gaps between its marks, so its centre is a mean and needn't be a level. Weight in a distant band can pull a mark far out, and the centre too.", "The U lowers the filled states of the shell that it acts on and raises the empty ones, so these figures depend on its size.", "The shares of the highest filled and the lowest empty state are means over any states that are degenerate with them. Those within 0.3 eV can differ, since a flatter band nearby can outweigh that state.", "The rest of the states lies in shells that aren't named, such as most elements' outer s, or in no orbital, as between the atoms. Most metals' empty p shells aren't projected on, so their neighbours' counts and shares take in part of that weight.", "The empty d shell of Ca is projected on for the shares, and not for the counts.", "The d shells of Ca and La are wide enough to take in part of the neighbours' states, so their weight in the filled states can be too high.", "The f shell of La is empty in the free atom, so its count is mixed in from other states, and its weight in the filled states depends much on the projection.", "The remaining notes are on the crystal's structure and ground state.", "The gap in r²SCAN+U may be too narrow, but a U on Mo or W can also open a gap in a crystal that is really a metal.", "r²SCAN+U can choose the wrong magnetic order, or give one to a crystal that really has none.", "A U can give moments to a compound with one d electron that really has none, as it does the metal SrVO₃, and VO₂, whose ions really pair."], "caution": "The crystal's structure or ground state is in some doubt; see the notes after the results.", "structure": {"cell": {"a": 5.608, "b": 5.982, "c": 9.962, "beta": 124.36}, "sites": [["Ca", "4e", 0.2282, 0.0523, 0.7378], ["La", "2a", 0, 0, 0], ["Mo", "2d", 0.5, 0, 0.5], ["O", "4e", 0.1694, 0.1598, 0.4568], ["O", "4e", 0.2492, 0.7198, 0.4148], ["O", "4e", 0.3999, 0.077, 0.2755]], "relaxed_in": "r²SCAN+U (U = 2.7 eV on Mo)", "starting_structure": "a calculated one from the Alexandria database"}, "values": {"filled_shells": {"La 5d": {"electrons_per_atom": 1.2, "centre_eV": -4.05, "lower_mark_eV": -5.8, "upper_mark_eV": -2.4}, "La 4f": {"electrons_per_atom": 0.3, "centre_eV": -2.95, "lower_mark_eV": -4.9, "upper_mark_eV": -1.6}, "Mo 4d": {"electrons_per_atom": 3.5, "centre_eV": -4.92, "lower_mark_eV": -6.0, "upper_mark_eV": -1.0}, "O 2p": {"electrons_per_atom": 5.0, "centre_eV": -3.45, "lower_mark_eV": -5.4, "upper_mark_eV": -2.1}}, "shares_within_0.3_eV_of_the_valence_band_top_percent": {"Mo 4d": 45, "O 2p": 45, "Ca 3d": 3, "La 5d": 2, "La 4f": 1, "the rest": 4}, "shares_within_0.3_eV_of_the_conduction_band_bottom_percent": {"Mo 4d": 66, "O 2p": 17, "La 5d": 9, "Ca 3d": 3, "La 4f": 1, "the rest": 4}, "shares_of_the_highest_filled_state_percent": {"O 2p": 49, "Mo 4d": 43, "La 4f": 3, "Ca 3d": 1, "the rest": 4}, "shares_of_the_lowest_empty_state_percent": {"Mo 4d": 69, "La 5d": 13, "O 2p": 12, "Ca 3d": 2, "the rest": 4}, "other_spins_edge_below_the_valence_band_top_eV": 1.6, "other_spins_edge_above_the_conduction_band_bottom_eV": 0.56, "top_and_bottom_have_opposite_spins": false}, "ground_state": {"method": "r²SCAN+U", "program": "our DFT code", "energy_above_hull_meV_per_atom": 85, "magnetic_order": "ferromagnetic", "kind_of_order_is_decided_in_this_method": false}, "notes_on_the_results": {"notes": ["The remaining notes are on the crystal's structure and ground state.", "The magnetic order is undecided, since the lowest states are too close to rank with confidence.", "The gap depends on the order: in r²SCAN+U and on the same k-points, another state, with opposed spins and no net moment, has a gap that is 0.37 eV wider.", "The electrons with a U may settle in several states, and this is the lowest that a search found in this cell."]}, "run_times": {"this_property": ["Our DFT code, r²SCAN+U single point with density of states, 2 runs (20 atoms, 100 k-points, 700-point k-mesh for the density of states, spin-polarised): 3.0 to 3.6 min each on 16 vCPUs (Intel Xeon).", "Of these, the runs added for the analysis of the shells (methods run: r²SCAN+U) used 49 vCPU-minutes.", "Of these, the runs added for the analysis of the band edges (methods run: r²SCAN+U) used 58 vCPU-minutes.", "A calculation may also rest on runs that weren't added for it."]}}